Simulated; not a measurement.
{"formula": "ZrTiNb", "space_group": "Pm", "property": "relaxed structure and formation energy", "method": {"name": "r²SCAN", "program": "dft", "known_error": "On alloys and other crystals with few anions or none in our tests, it missed measured formation enthalpies by 0.05 eV per atom and volumes by 1.5% on average. Its competing phases and elements may have used any of our builds. Put on one zero, their energies agreed within 0.13 meV per atom in nine of ten, but about one magnetic run in fifty ended in another state."}, "notes": ["A learned potential took the relaxation's first steps, and DFT finished it. No distortion of lower symmetry was looked for, except any that an order of spins or orbitals brings, so the crystal may be unstable against one.", "The hull is built from a list of measured and predicted phases of these elements, in the same method. Most of those were relaxed by a learned potential and then loosely by DFT, which in a few left the potential's cell as it was.", "In our tests the cohesive energies of 22 transition metals missed by 0.4 eV per atom on average, and a compound carries its elements' errors in proportion.", "The states at the Fermi level are averaged over about 0.1 eV.", "A label such as Zr1 counts that element's sites, in the structure's order.", "The crystal's structure is within 0.1 Å of space group Amm2.", "The formation energy is relative to ω-Zr (lower in r²SCAN than its usual form), ω-Ti (lower in r²SCAN than its usual form) and bcc Nb.", "r²SCAN can give a metal moments that are too large, or that the real one lacks, and can choose the wrong order."], "caution": "Some of these results are doubtful; see the notes after them.", "structure": {"cell": {"a": 3.469, "b": 4.618, "c": 7.499, "beta": 103.3}, "sites": [["Zr", "1a", 0, 0, 0], ["Zr", "1b", 0.4749, 0.5, 0.945], ["Ti", "1a", 0.3179, 0, 0.645], ["Ti", "1b", 0.8024, 0.5, 0.6017], ["Nb", "1a", 0.6646, 0, 0.3367], ["Nb", "1b", 0.1507, 0.5, 0.3038]], "relaxed_in": "r²SCAN", "before_relaxation": {"source": "a calculated one from the Materials Project", "space_group": "Fmm2", "cell": {"a": 3.453, "b": 4.691, "c": 14.487}, "sites": [["Zr", "4a", 0, 0, 0], ["Ti", "4a", 0, 0, 0.3234], ["Nb", "4a", 0, 0, 0.6744]]}}, "values": {"formation_energy_eV_per_atom": 0.118, "energy_above_hull_meV_per_atom": 118, "cohesive_energy_eV_per_atom": 5.48, "band_gap_eV": 0.0, "states_at_fermi_level_per_eV_per_atom": 1.15, "unenhanced_sommerfeld_coefficient_mJ_per_K2_per_mol_of_atoms": 2.72, "density_g_per_cm3": 6.59, "volume_Å3_per_atom": 19.49, "magnetic_order": "antiferromagnetic", "kind_of_order_is_decided_in_this_method": false, "net_moment_μB_per_formula_unit": 0.0, "dimensions_of_bonding": 3, "is_polar": true, "nearest_neighbours_Å": {"Ti–Nb": 2.77, "Zr–Zr": 2.91}, "neighbours": {"Zr1": "6 Zr (2 at 2.91, 2 at 2.92 and 2 at 3.47 Å), 4 Nb (1 at 3.00, 1 at 3.01 and 2 at 3.20 Å) and 2 Ti at 3.11 and 3.13 Å", "Zr2": "6 Zr (2 at 2.91, 2 at 2.92 and 2 at 3.47 Å), 4 Ti (1 at 3.04, 1 at 3.05 and 2 at 3.18 Å) and 4 Nb (1 at 3.14, 1 at 3.15 and 2 at 3.67 Å)", "Ti1": "4 Nb (2 at 2.84 and 2 at 3.40 Å), 6 Ti (2 at 2.89, 2 at 2.92 and 2 at 3.47 Å) and 4 Zr (1 at 3.11, 1 at 3.13 and 2 at 3.18 Å)", "Ti2": "4 Nb (1 at 2.77, 1 at 2.79 and 2 at 3.01 Å), 6 Ti (2 at 2.89, 2 at 2.92 and 2 at 3.47 Å) and 2 Zr at 3.04 and 3.05 Å", "Nb1": "4 Ti (2 at 2.84 and 2 at 3.01 Å), 6 Nb (2 at 2.89, 2 at 2.90 and 2 at 3.47 Å) and 4 Zr (1 at 3.00, 1 at 3.01 and 2 at 3.67 Å)", "Nb2": "4 Ti (1 at 2.77, 1 at 2.79 and 2 at 3.40 Å), 6 Nb (2 at 2.89, 2 at 2.90 and 2 at 3.47 Å) and 4 Zr (1 at 3.14, 1 at 3.15 and 2 at 3.20 Å)"}, "lowest_mixture_of_other_formulas": [{"formula": "Nb", "share_of_atoms": 0.333}, {"formula": "Ti", "share_of_atoms": 0.333}, {"formula": "Zr", "share_of_atoms": 0.333}], "energy_above_that_mixture_meV_per_atom": 118}, "notes_on_the_results": {"notes": ["The crystal's relaxation began in space group Fmm2 with 3 atoms in the primitive cell, and didn't keep that symmetry.", "No other structure of this formula was found to lie lower.", "The magnetic order is undecided, since the lowest states are too close to rank with confidence.", "Against the structure on which the magnetic orders were first compared, the lowest one's relaxation strains the crystal by up to 1.5% and shifts atoms by up to 0.23 Å."]}, "run_times": {"relaxation_and_ground_state": ["The learned potential PET-MAD, first guess at the structure, which DFT may not use (3 atoms): 10 s on 4 vCPUs (AMD EPYC).", "r²SCAN single point, 4 runs: from 4 s (3 atoms, 576 k-points, light settings) to 11 s (6 atoms, 288 k-points, spin-polarised, light settings) on 4 vCPUs (AMD EPYC), summing to 27 s.", "r²SCAN single point, 7 runs (spin-polarised): from 10 s (6 atoms, 288 k-points, light settings) to 71 s (12 atoms, 1,152 k-points) on 16 vCPUs (AMD EPYC), summing to 2.6 min.", "r²SCAN relaxation (3 atoms, 648 k-points, spin-polarised, 7 steps): 20 s on 4 vCPUs (AMD EPYC).", "r²SCAN relaxation, 3 runs (spin-polarised): from 35 s (3 atoms, 4,096 k-points, 8 steps) to 54 s (12 atoms, 168 k-points, 12 steps) on 16 vCPUs (AMD EPYC), summing to 2.2 min.", "r²SCAN single point, 3 runs (spin-polarised, light settings): from 32 s (6 atoms, 288 k-points) to 42 s (12 atoms, 144 k-points) on 4 vCPUs (AMD EPYC), summing to 1.9 min.", "r²SCAN single point (12 atoms, 144 k-points, spin-polarised, light settings): 37 s on 16 vCPUs (AMD EPYC).", "r²SCAN single point, 5 runs (12 atoms, spin-polarised): from 3.6 min to 21 min (both of those: 1,152 k-points) on 16 vCPUs (Intel Xeon), summing to 40 min.", "r²SCAN single point (12 atoms, 1,152 k-points): 6.6 min on 4 vCPUs (Intel Xeon).", "r²SCAN relaxation, 2 runs (12 atoms, 168 k-points, spin-polarised, 6 steps): 5.0 to 8.1 min each on 4 vCPUs (Intel Xeon).", "r²SCAN single point with band energies (12 atoms, 1,152 k-points, bands at 272 k-points, spin-polarised): 1.9 min on 16 vCPUs (AMD EPYC).", "Together these used 14 vCPU-hours."]}}